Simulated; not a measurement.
{"formula": "La6Ge2RuS14", "space_group": "P3", "property": "Mössbauer parameters", "of": {"nucleus": "99Ru"}, "method": {"name": "r²SCAN", "program": "dft", "known_error": "In our tests its isomer shifts missed 11 measured ones by 0.06 mm/s on average, of a range of 1.9."}, "notes": ["The parameters are for atoms at rest. Velocities are for the γ ray of 89.4 keV. The coupling is eQVzz, for the excited level's tabulated quadrupole moment Q of +231 mb (Stone, IAEA, INDC(NDS)-0833, 2021).", "The isomer shift is against Ru metal, from the density at the nucleus by a straight line that is fitted to the measured shifts of 11 sites. Four of those are complex ions, which we calculated in salts of our own choice. We haven't compared this nucleus's calculated couplings with measured ones.", "The remaining notes are on the crystal's structure and ground state.", "The gap in r²SCAN is typically 20 to 30% too narrow, by our tests."], "structure": {"cell": {"a": 10.315, "c": 5.864}, "sites": [["La", "3d", 0.0202, 0.4605, 0], ["La", "3d", 0.3117, 0.2078, 0.4952], ["Ge", "1a", 0, 0, 0.9176], ["Ge", "1b", "1/3", "2/3", 0.4128], ["Ru", "1c", "2/3", "1/3", 0.265], ["S", "1a", 0, 0, 0.289], ["S", "1b", "1/3", "2/3", 0.7844], ["S", "3d", 0.0799, 0.2266, 0.7713], ["S", "3d", 0.1902, 0.7502, 0.2666], ["S", "3d", 0.432, 0.2476, 0.0355], ["S", "3d", 0.513, 0.098, 0.4875]], "relaxed_in": "r²SCAN", "starting_structure": "a guess, made by putting other elements into another crystal's structure, and relaxing or resizing it with learned potentials"}, "values": {"sites": {"Ru": {"isomer_shift_mm_per_s": -0.76, "quadrupole_coupling_mm_per_s": -0.06, "Vzz_1e21_V_per_m2": -0.81, "asymmetry": 0, "Vzz_axis": "along c"}}}, "ground_state": {"method": "r²SCAN", "program": "dft", "energy_above_hull_meV_per_atom": 0, "magnetic_order": "none"}, "notes_on_the_results": {"notes": ["By Löwdin's projections, Ru's d orbitals hold 7.22 electrons, and dxy + dx²−y² − (dxz + dyz)/2 − dz² is −0.05, with z along the axis of Vzz. These counts move charge from anions to cations, so they compare only between sites with like neighbours, and to about 0.03 electron. A positive imbalance makes Vzz more positive, but uneven p orbitals, which aren't counted, often outweigh it."]}, "run_times": {"this_property": ["r²SCAN single point with electric field gradients (23 atoms, 112 k-points): 19 s on 16 vCPUs (AMD EPYC).", "r²SCAN single point (23 atoms, 112 k-points): 29 s on 16 vCPUs (AMD EPYC).", "Together these used 13 vCPU-minutes."]}}